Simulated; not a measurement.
{"formula": "DyMoO4Cl", "space_group": "C2/m", "property": "band gap under pressure", "method": {"name": "r²SCAN, from cells of slightly less and more volume with the shape and atoms relaxed, at 0 K", "program": "our DFT code", "known_error": "In our tests of r²SCAN on nine mostly stiff crystals without moments, the gap's dE/d ln V was on average 1.0 eV from the measured one and its dE/dP 7 meV per GPa, though a soft crystal's error per GPa can be many times that; none of those tests used our PAW files with 4f in the core."}, "notes": ["With 4f held in the core, the band edges are those of the other electrons, and the real crystal may have a 4f level between them.", "The remaining notes are on the crystal's structure and ground state.", "Dy is calculated as trivalent, with its 4f electrons held in the core, so their moment and levels are left out. Its PAW file is pslibrary's, regenerated with an added f projector that was set by agreement with VASP.", "The gap in r²SCAN is usually too narrow, but the 4f levels that are left out, above all Pr's and Tb's, can really lie inside a wide gap, and make the real one narrower still."], "caution": "Some of these results are doubtful; see the notes after them.", "values": {"gap_slope_with_pressure_meV_per_GPa": 4.1, "gap_slope_with_log_volume_eV": -0.33, "least_direct_gap_slope_with_log_volume_eV": -0.99, "hydrostatic_bulk_modulus_GPa": 80.5}, "structure": {"cell": {"a": 10.223, "b": 7.224, "c": 6.82, "beta": 107.25}, "sites": [["Dy", "4i", 0.2229, 0, 0.1105], ["Mo", "4i", 0.3625, 0, 0.7315], ["O", "4i", 0.2953, 0, 0.4654], ["O", "4i", 0.4584, 0, 0.2007], ["O", "8j", 0.1997, 0.3106, 0.1529], ["Cl", "4i", 0.0092, 0, 0.7636]], "relaxed_in": "r²SCAN", "starting_structure": "a calculated one from the Materials Project"}, "ground_state": {"method": "r²SCAN", "program": "our DFT code", "energy_above_hull_meV_per_atom": 0, "band_gap_eV": 2.95, "magnetic_order_without_4f_moments": "none"}, "notes_on_the_results": {"notes": ["With 2% less and more volume (steps of 0.02 in ln V), and the shape and atoms relaxed, the pressure changes by +1.67 and −1.55 GPa, which is a bulk modulus of 80.5 GPa. Each 1% of volume changes a by 0.23%, b by 0.35% and c by 0.39%, and the angles too.", "The r²SCAN gap changes by +10 meV when squeezed and by −4 meV when stretched, so dE/d ln V is −0.33 eV and dE/dP is 4.1 meV per GPa. The two sides differ, so that slope is rough.", "The least direct gap changes by +22 meV when squeezed and by −18 meV when stretched, so its dE/d ln V is −0.99 eV and its dE/dP is 12.4 meV per GPa.", "A slope of under 1 eV in the volume is within the method's error, so even its sign is unsure."]}, "run_times": {"this_property": ["Our DFT code, r²SCAN relaxation in a fixed cell, 9 runs (14 atoms, 180 k-points): from 12 s (2 steps) to 30 s (6 steps) on 16 vCPUs (AMD EPYC), summing to 3.1 min.", "Our DFT code, r²SCAN single point with band energies, 3 runs (14 atoms, 48 k-points, bands at 56 k-points): 8 to 13 s each on 16 vCPUs (AMD EPYC), summing to 30 s.", "Together these used 58 vCPU-minutes."]}}